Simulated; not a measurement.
{"formula": "CrIrF6", "space_group": "R-3", "property": "lattice thermal conductivity", "of": {"temperature_K": 300}, "method": {"name": "the phonons' Boltzmann equation with three-phonon, four-phonon and isotope scattering but none by spins, and wave-like tunnelling between branches, on forces from r²SCAN+U", "program": "The DFT code, phono3py 4.13 and FourPhonon 1.3, with our own scripts for the force constants", "known_error": "In our test of r²SCAN near 300 K on 44 crystals that are bonded in three dimensions, it lay typically 13% above single crystals' measured values and 50% above polycrystals', and one in ten was off by a factor of 2. None of those was a metal or a magnet, or held hydrogen."}, "notes": ["The conductivity is a mean over directions, for the perfect lattice as it is at 0 K, whether or not that survives to this temperature.", "The force constants were fitted to the forces in 170 randomly displaced supercells, with Born charges found by perturbation theory with PBEsol+U, on the crystal as relaxed in that, with a U of 2.8 eV on Cr.", "The forces are those of the ferromagnetic state that was calculated, at 0 K. Heat that the spins carry is left out, and so is their scattering of phonons. That scattering would lower the lattice's part, above all where the spins are disordered. In our test at 300 K, MnF₂, MnO and MnTe, and NiO and Fe₂O₃ with a U, came out at 0.7 to 1.4 times their measured conductivities, but Cr₂O₃ at 3.4 times.", "The strongest bonds set the cubic forces' share, which says little of a loosely held atom.", "The carriers' medians are weighted by the heat that each mode carries, and that of the free path needn't be the product of the other two. These medians follow whichever modes still carry the heat, so more scattering can raise them.", "Branches are counted from the lowest at each wavevector.", "The phonons' mesh has 1,089 wavevectors, and a listed mode's share of the heat is that of all its equivalent wavevectors together. The modes nearest Γ also stand for the longer waves that the mesh misses, so their shares, and those of the lowest frequencies, depend on the mesh.", "Tunnelling between branches is in the conductivity, and is left out of the shares of the heat and of the medians.", "The grains' walls are taken to scatter every phonon. The values by axis within one grain include tunnelling.", "The crystal is taken as perfectly ordered, and any mixing of its elements on one kind of site, as in a solid solution, would usually lower the conductivity, and greatly if their masses differ widely.", "The heat capacity and the diffusivity too are the vibrations' alone.", "Wavevectors q are in the reciprocal axes of the conventional cell.", "The values leave out spin–orbit coupling.", "The remaining notes are on the crystal's structure and ground state.", "In our tests on five chlorides and bromides, the gap in r²SCAN with a U was up to 1.5 eV too narrow. We have tested no fluoride, whose gap may be several eV too narrow.", "With spin–orbit coupling a gap in r²SCAN+U is usually too narrow, so it needn't be nearer the real one than the gap without.", "r²SCAN+U can choose the wrong magnetic order, or give one to a crystal that really has none."], "values": {"conductivity_W_per_m_K": 17, "conductivity_by_axis_W_per_m_K": {"a": 15, "b": 15, "c": 21}, "isotopically_pure_conductivity_W_per_m_K": 17, "conductivity_in_100_nm_grains_W_per_m_K": 11, "conductivity_by_axis_within_one_100_nm_grain_W_per_m_K": {"a": 9.5, "b": 9.5, "c": 13}, "frequency_below_which_heat_is_carried_in_100_nm_grains_cm-1": {"50%": 82, "90%": 200}, "percent_of_heat_by_the_lowest_three_branches_in_100_nm_grains": 84, "lattice_thermal_diffusivity_mm2_per_s": 6.2, "isochoric_heat_capacity_MJ_per_m3_K": 2.79, "heat_carriers": {"median_free_path_nm": 50, "median_speed_km_per_s": 3.4, "median_lifetime_ps": 15, "percent_of_heat_capacity_that_carries_half_the_heat": 2.2}, "frequency_below_which_heat_is_carried_cm-1": {"50%": 66, "90%": 134}, "percent_of_heat_by_frequency_cm-1": {"0 to 25": 12, "25 to 50": 24, "50 to 75": 23, "75 to 100": 20, "100 to 125": 10, "125 to 150": 2, "150 to 175": 1, "175 to 200": 2, "200 to 225": 2, "over 225": 4}, "percent_of_heat_by_branch": {"1": 36, "2": 33, "3": 21, "4": 1, "5": 1, "6": 1, "7 to 24": 7}, "modes_that_carry_the_most_heat": [{"branch": 1, "at": "q = (1/11, 0, 0)", "equivalent_wavevectors": 6, "frequency_cm-1": 17, "speed_km_per_s": 3.8, "lifetime_ps": 130, "percent_of_heat": 4.5}, {"branch": 2, "at": "q = (1/11, 0, 0)", "equivalent_wavevectors": 6, "frequency_cm-1": 21, "speed_km_per_s": 4.4, "lifetime_ps": 99, "percent_of_heat": 4.5}, {"branch": 3, "at": "q = (1/11, 0, 0)", "equivalent_wavevectors": 6, "frequency_cm-1": 30, "speed_km_per_s": 5.0, "lifetime_ps": 43, "percent_of_heat": 2.5}, {"branch": 2, "at": "q = (0, 1/11, 1/3)", "equivalent_wavevectors": 6, "frequency_cm-1": 25, "speed_km_per_s": 3.5, "lifetime_ps": 83, "percent_of_heat": 2.4}, {"branch": 1, "at": "q = (0, 1/11, 1/3)", "equivalent_wavevectors": 6, "frequency_cm-1": 22, "speed_km_per_s": 2.8, "lifetime_ps": 90, "percent_of_heat": 1.6}, {"branch": 1, "at": "q = (2/11, 0, 0)", "equivalent_wavevectors": 6, "frequency_cm-1": 33, "speed_km_per_s": 3.8, "lifetime_ps": 40, "percent_of_heat": 1.0}, {"branch": 2, "at": "q = (2/11, −1/11, 1/3)", "equivalent_wavevectors": 6, "frequency_cm-1": 41, "speed_km_per_s": 4.1, "lifetime_ps": 31, "percent_of_heat": 1.0}, {"branch": 1, "at": "q = (2/11, −1/11, 1/3)", "equivalent_wavevectors": 6, "frequency_cm-1": 33, "speed_km_per_s": 3.3, "lifetime_ps": 48, "percent_of_heat": 0.9}], "heat_capacity_weighted_anharmonic_linewidth_percent_of_frequency": 1.8, "cubic_forces_at_classical_thermal_displacements_percent_of_harmonic": 17, "four_phonon_percent_of_heat_carrying_phonons_scattering": 7, "tunnelling_percent_of_conductivity": 2}, "structure": {"cell": {"a": 4.917, "c": 13.553}, "sites": [["Cr", "3a", 0, 0, 0], ["Ir", "3b", 0, 0, 0.5], ["F", "18f", -0.0194, 0.3232, 0.4148]], "relaxed_in": "r²SCAN+U (U = 1 eV on Cr)", "starting_structure": "a calculated one from the Open Quantum Materials Database"}, "ground_state": {"method": "r²SCAN+U", "program": "dft", "energy_above_hull_meV_per_atom": 10, "magnetic_order": "ferromagnetic"}, "notes_on_the_results": {"notes": ["The conductivity would be 7% higher without four-phonon scattering, and 1% lower in the relaxation-time approximation.", "Our own correction for the longest sound waves, which phono3py's mesh samples poorly, gives 9% of the conductivity.", "By the fitted force constants, the lowest optical mode at Γ is 167 cm⁻¹, with 100% of its kinetic energy on F; and the lowest mode of the waves that double the cell, at q = (0, 1/2, 1), is 83 cm⁻¹, with 64% of its kinetic energy on Ir, 24% on F and 12% on Cr. A mode can be low because its atoms are heavy, so these shares needn't show which atom is held most loosely.", "A separate calculation of its harmonic spectrum, by frozen waves, found no imaginary mode at its own wavevectors."]}, "run_times": {"this_property": ["Drawing of randomly displaced supercells: 2 s on 4 vCPUs (AMD EPYC).", "r²SCAN+U single point, 158 runs (spin-polarised): from 9 s (32 atoms, 12 k-points) to 47 s (40 atoms, 50 k-points) on 16 vCPUs, summing to 40 min.", "r²SCAN+U single point, 16 runs (24 atoms, 18 k-points, spin-polarised): 18 to 24 s each on 4 vCPUs (AMD EPYC), summing to 5.7 min.", "PBEsol+U single point, 2 runs (8 atoms, spin-polarised): 5 s (100 k-points) and 12 s (432 k-points) on 4 vCPUs (AMD EPYC).", "PBEsol+U relaxation (8 atoms, 100 k-points, spin-polarised, 6 steps): 9 s on 4 vCPUs (AMD EPYC).", "PBEsol+U single point with band energies, 2 runs (8 atoms, 432 k-points, spin-polarised): 13 s (bands at 51 k-points) and 15 s (bands at 140 k-points) on 4 vCPUs (AMD EPYC).", "PBEsol+U DFPT permittivity and Born charges with their ground state (8 atoms, 245 k-points, further k-points of its own for the field's response, spin-polarised): 15 s on 16 vCPUs (AMD EPYC).", "phono3py and FourPhonon, phonon Boltzmann transport with three-phonon scattering and randomly sampled four-phonon processes, after a fit of force constants to given forces (8 atoms, 1,089 three-phonon q-points): 4.0 min on 16 vCPUs (AMD EPYC).", "Together these used 12 vCPU-hours."]}}